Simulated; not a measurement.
{"formula": "ZrV2Ga2", "space_group": "I4/mmm", "property": "optical response and colour of a metal", "method": {"name": "r²SCAN", "program": "dft", "known_error": "In our tests on 21 metals, its reflectance near 633 nm missed the measured one by 4 percentage points in the median, but by 19 to 28 in copper, TiN and AuAl₂, and in an earlier test by 38 in VN."}, "notes": ["The spectrum is that of independent particles, without local fields or spin–orbit coupling. The free electrons' damping isn't calculated, but taken as 0.1 eV. The transitions between bands are smeared by 0.1 eV, and their lifetimes, which would smooth peaks and dips, are left out.", "A reflectance is a flat surface's at normal incidence, and the colour is that of its mirror reflection in daylight. They and ε are means over polarisations. The film is free-standing and has that mean ε, and the sunlight is AM1.5G. The sphere is far smaller than the wavelength, and a value for a range is a mean over photon energy.", "These are the figures of the magnetic order that is given, and can change much with that order. The plasma energy and colour can be far off if the moments are false.", "The lowest plasmon is taken as the first energy at which ε₁ rises through zero with an ε₂ under 2, or under 5 if that zero is sharp. The strongest peak of energy loss can lie far higher. Over 8 eV ε₁ often grazes zero, so the plasmon can be many eV wide, and another zero could have counted. Its energy hasn't been tested against measurement."], "caution": "The crystal's structure or ground state is in some doubt; see the notes after the results.", "values": {"unscreened_plasma_energy_of_free_electrons_eV": 3.63, "least_unscreened_plasma_energy_over_polarisations_eV": 3.01, "polarisation_of_plasmon_and_onset": "across c", "lowest_plasmon_eV": 17.31, "interband_onset_eV": null, "reflectance_percent": {"450 nm": 54, "550 nm": 54, "633 nm": 54, "650 nm": 53}, "permittivity_at_633_nm": {"ε1": 6.7, "ε2": 25}, "interband_ε2": {"0.5 eV": 46, "0.75 eV": 27, "1 eV": 25, "1.25 eV": 22, "1.5 eV": 25, "2 eV": 25, "3 eV": 15, "5 eV": 7.9}, "colour_CIELAB": {"L*": 79, "a*": 0, "b*": 1, "C*": 1}, "sunlight_absorbed_by_an_opaque_piece_percent": 45, "daylight_through_a_10_nm_film_percent": 19, "width_of_hyperbolic_range_eV": 0.0, "absorption_of_a_small_sphere_in_water_um2_per_um3": {"400 to 700 nm": 13, "700 to 1350 nm": 4.6}, "mean_interband_ε2_from_800_to_2500_nm": 28}, "structure": {"cell": {"a": 3.705, "c": 11.886}, "sites": [["Zr", "2a", 0, 0, 0], ["V", "4d", 0, 0.5, 0.25], ["Ga", "4e", 0, 0, 0.3996]], "relaxed_in": "r²SCAN", "starting_structure": "a calculated one from the Alexandria database"}, "ground_state": {"method": "r²SCAN", "program": "dft", "energy_above_hull_meV_per_atom": 62, "magnetic_order": "antiferromagnetic"}, "notes_on_the_results": {"notes": ["The free electrons' plasma energy is 3.63 eV (3.9 across c and 3.0 along c). The plasmon is given for light polarised across c, where the crystal conducts best. That polarisation's ε₁ first rises through zero at 0.75 eV, but with an ε₂ of 30 that is too damped to count as a plasmon. The lowest zero that is sharp, or has little loss, is the plasmon at 17.31 eV.", "Up to 8 eV, the mean ε₂ of the transitions between bands has local peaks of 46 at 0.5 eV, 27 at 1.6 eV and 8.4 at 7.1 eV. For light polarised across c, the ε₂ of the transitions between bands is already over 1 at 0.3 eV, the lowest energy that is looked at, so no onset is given. A clear window, in which it stays under 1 just above the plasmon, is looked for only where the plasmon lies under 5 eV.", "The absorption of a small sphere of it in water has no strong, clear peak between 0.5 and 5 eV, but rises to 62 μm² per μm³ by 5 eV. The sphere's plasmon needs ε₁ near −3.5 and a small ε₂.", "From 2.99 eV to 4.02 eV, ε₁ is negative for one polarisation and positive for another, and that is the widest of several such stretches. But to count as hyperbolic it has to be larger in size than ε₂ in both, and no such range is 0.05 eV wide. Within that stretch it comes nearest at 3.48 eV, where ε is −2.6 + 13i across c and 2.5 + 10i along c.", "The remaining notes are on the crystal's structure and ground state.", "Only some starts reach its moments, and DFT often gives such a metal moments that the real one lacks, so this one's may not be real."]}, "run_times": {"this_property": ["r²SCAN single point with independent-particle optics (5 atoms, 1,125 k-points, 74 bands, k·p interpolation between the k-points, spin-polarised): 98 s on 4 vCPUs (AMD EPYC)."]}}